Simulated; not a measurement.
{"formula": "Mo0.733Mn0.267B", "space_group": "Cmcm", "property": "random alloy", "of": {"alloy": "Mo1-xMnxB", "x": 0.267}, "method": {"name": "r²SCAN on a special quasirandom cell of 60 atoms, at 0 K and without the entropy of mixing", "program": "The DFT code, and icet 4.0 for the arrangement", "known_error": "We have no test on such alloys, and in our tests on eight alloys of two metals, the mixing energy missed the measured or fitted one by 17 meV per atom on average, and by 48 in Cu–Au."}, "notes": ["The cell's spins were started in the ferromagnetic order that was found for MnB. No other start was tried, so a lower state may exist, and a real alloy's spins may be disordered. The mixing energy is taken from each end member's own lowest state, which for MoB has no moments.", "In our tests on metals, r²SCAN made strong magnets' moments 14% too large on average, and gave moments to many that have no magnetic order, which can also shift a mixing energy."], "structure": {"cell": {"a": 3.15, "b": 8.327, "c": 3.047}, "sites": [[{"Mo": 0.733, "Mn": 0.267}, "4c", 0, 0.1442, 0.25], ["B", "4c", 0, 0.4389, 0.25]], "relaxed_in": "r²SCAN", "starting_structure": "one between the relaxed MoB and MnB, both begun in the structure of MoB, which is a calculated one from the Materials Project"}, "values": {"mixing_energy_meV_per_atom": 28.6, "interaction_parameter_eV_per_shared_site": 0.292, "formation_energy_eV_per_atom": -0.47, "net_spin_moment_μB_per_atom": 0.39, "mean_sizes_of_spin_moments_in_atomic_spheres_μB": {"Mn": 2.85}, "density_g_per_cm3": 7.96, "volume_Å3_per_atom": 9.99, "volume_above_vegards_law_percent": 2.4}, "ground_state": {"method": "r²SCAN", "program": "dft", "energy_above_hull_meV_per_atom": 40}, "notes_on_the_results": {"notes": ["Among measured and predicted phases the hull is of MoB (I4_1/amd) and MnB (Pnma), and lies 11 meV per atom below the end members in this structure, from which the mixing energy is taken.", "The mixing energy takes the end members on the cell's own k-points, and would be 28.6 meV per atom with them on their usual meshes. In our tests on small cells of metals, the k-points left errors of up to 4 meV per atom in the mixing energy.", "The structure is the supercell's average, in MoB's symmetry, and the atoms lie up to 0.10 Å from its sites. A learned potential took the relaxation's first steps, and DFT finished it.", "The formation energy is relative to antiferromagnetic δ-Mn (lower in r²SCAN than its usual form), bcc Mo and α-rhombohedral B."]}, "run_times": {"this_property": ["r²SCAN single point, 4 runs (4 atoms): from 5 s (200 k-points, spin-polarised) to 6 s (768 k-points, light settings) on 4 vCPUs (AMD EPYC), summing to 22 s.", "r²SCAN relaxation (4 atoms, 864 k-points, 7 steps): 8 s on 4 vCPUs (AMD EPYC).", "r²SCAN relaxation (4 atoms, 5,400 k-points, 7 steps): 11 s on 16 vCPUs (AMD EPYC).", "r²SCAN single point with band energies (4 atoms, 1,080 k-points, bands at 807 k-points): 6 s on 4 vCPUs (AMD EPYC).", "The learned potential PET-OMat, first guess at the structure, which DFT may not use (4 atoms): 9 s on 4 vCPUs (AMD EPYC).", "r²SCAN single point, 21 runs: from 5 s (4 atoms, 900 k-points, light settings) to 12 s (8 atoms, 450 k-points, spin-polarised, light settings) on 4 vCPUs (Intel Xeon), summing to 2.9 min.", "r²SCAN single point, 8 runs: from 6 s (16 atoms, 288 k-points, spin-polarised, light settings) to 6.5 min (60 atoms, 180 k-points, spin-polarised) on 16 vCPUs, summing to 8.2 min.", "r²SCAN relaxation, 7 runs (spin-polarised): from 9 s (4 atoms, 1,200 k-points, 8 steps) to 11 min (60 atoms, 80 k-points, 5 steps) on 16 vCPUs (Intel Xeon), summing to 12 min.", "r²SCAN single point with band energies (4 atoms, 6,336 k-points, bands at 1,002 k-points, spin-polarised): 24 s on 16 vCPUs (Intel Xeon).", "The learned potential PET-OMat, relaxations of the shaken end members, with the choice of their supercell (60 atoms): 22 s on 4 vCPUs (AMD EPYC).", "icet and the learned potential PET-OMat, search for a special quasirandom structure, and its relaxation to start DFT from (60 atoms): 30 s on 4 vCPUs (AMD EPYC).", "Together these used 5.9 vCPU-hours.", "Its runs, timed or not, include those on its pure end members."]}}